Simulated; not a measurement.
{"property": "hyperfine couplings of a paramagnetic defect, as ESR and ENDOR would see them", "host": "monoclinic HfO₂", "formula": "HfO2", "defect": "Sn on a site of Hf next to Sr on a site of Hf", "symbol": "Sn_Hf–Sr_Hf", "charge": -1, "spin_S": "1/2", "method": "Every coupling is calculated by DFT, and not measured, in the plane-wave PAW program VASP 6.6.1 (a patched build), with the tensors as in Szász, Hornos, Marsman and Gali (Phys. Rev. B 88, 075202). Each is under its method's name: the screened hybrid HSE06; DD-PBE0, an unscreened hybrid with a share of 1/ε∞ = 0.22 of exact exchange (with ε∞ from r²SCAN in our DFT code); the meta-GGA r²SCAN; or the GGA PBEsol. With less exact exchange a trapped carrier tends to spread further. The cell has 144 sites, on r²SCAN's lattice from our DFT code, with the Γ point alone, a cutoff of 400 eV and the PAW files Hf_sv, O, Sn_d_GW and Sr_sv_GW. The starting structure and the spin came from an earlier search over sites, shapes and spins, in r²SCAN and HSE06 in our DFT code. HSE06 relaxed it at that spin, aiming at forces under 0.05 eV/Å. Each method was then made self-consistent at that one structure and spin, from HSE06's orbitals. The contact term includes VASP's perturbative term for the core's polarisation at O, which VASP finds with a GGA's potential in every method. It leaves out the frozen core's polarisation at Hf, Sn and Sr. No quadrupole coupling is given for Hf, as the field gradient there depends too much on the PAW file or on spin–orbit coupling. The calculation is scalar-relativistic, with no spin–orbit coupling, and so has no g shift and no orbital term. It has no vibrations either. Nuclear spins, moments and abundances are from EasySpin's table, after Stone (IAEA INDC(NDS)-0658 and 0650).", "lab_check": "For nuclei other than transition-metal guests' own, the method passed its check against 73 measured couplings of 45 centres: HSE06's median error in a coupling's size was 7%, with 65 within 30%. DD-PBE0's was 7%, r²SCAN's 10% and PBEsol's 19%. HSE06's median error in 16 measured quadrupole couplings' sizes was 8%, and 58 of 71 centres had the point group of their source's model. Signs weren't checked, and many of the measured values were read from abstracts or from others' tables. Another 8 measured centres have no finished calculation.", "known_error": "In tests in HSE06 on a few centres, the largest coupling of the atom with the most spin changed by up to 7% in a cell twice as large (5 centres, in SiC, AlN, Si₃N₄ and HfO₂), by up to 3% with a higher cutoff and finer grids (9 centres), and by under 1% when relaxed further (10). In the first two of those tests, weaker couplings changed by up to 11% and 6%. All of those were at the Γ point. For five more centres in smaller cells of InGaZnO₄, In₂O₃ and ZnO, three of them at a mean-value point, the higher cutoff and finer grids changed none by over 4%. In narrower gaps the spin reaches further, and the errors are larger: for Se⁺ in Si, in PBEsol, 512 sites on a mesh changed the nearest Si's coupling by about 20%, and a weaker one by over a factor of two. Each PAW file was tested on a few small radicals or free ions, against all-electron X2C in PySCF in the same functional, with the coupling's operator by our own code. Each isotope below has VASP's error in a for the worst test with s-like spin, and for the worst with pure p or d spin, whose a comes from polarisation alone, where there was such a test. Those errors are percentages of the all-electron HSE06 value, and a positive one lies on the side away from zero. With p or d spin, much of r²SCAN's and PBEsol's difference from HSE06 in a is this error in the core's treatment, so b and the atoms' spins compare the functionals more fairly. The field gradients weren't tested in that way. Quadrupole couplings of B, Zn, Ga, Ge and In may be somewhat off. Searching 61 defects again, with three times the random moves, found a lower state at 7 of their 183 stable charges (4%).", "definitions": "Couplings are for H = S·A·I, with the state's whole spin S, and include the sign of the isotope's magnetic moment. The isotropic part a is the contact term. The axial part b is half of the dipolar principal value of largest size, so an axial tensor has a + 2b along its axis and a − b across it. At g = 2, 28.0 MHz splits a line by 1 mT. Vzz is the electric field gradient's principal value of largest size, and η is |Vxx − Vyy|/|Vzz|. In the methods other than HSE06, b and Vzz are from the principal values whose axes lie nearest to HSE06's. An atom's spin is the net spin, in electrons, of all the space that is nearer to it than to any other atom, so a vacancy's is shared among its neighbours. The parts by angular momentum are those within its PAW sphere, which misses much of a diffuse orbital and can take in some of a neighbour's. Places are in Å from the defect's middle. They and the axes are in the Cartesian frame of the primitive cell below. A small v is a vacancy.", "notes": ["In the search this charge was never the lowest, at any Fermi level in the gap, so it would be seen only out of equilibrium, as after light or irradiation."], "structure_in_HSE06": {"in_words": "One Sn lies on a 7-fold site of Hf, with 6 O at 1.99 to 2.14 Å. One Sr lies on a 7-fold site of Hf, with 7 O at 2.27 to 2.52 Å. Those two atoms are 3.84 Å apart.", "atoms_as_element_x_y_z_spin": ["Sn -1.37 -1.31 0.29 -0.01", "Sr 1.37 1.31 -0.29 0.01", "O -0.80 0.29 -0.74 0.45", "O 0.43 -2.17 0.39 0.00", "O -2.45 -2.72 1.33 0.00", "O -2.06 -2.48 -1.27 0.00", "O -0.56 -0.44 1.99 0.00", "O -2.93 -0.06 1.06 0.00", "O 0.31 3.19 0.44 0.00", "O 2.32 -0.16 1.24 0.00", "O 0.71 2.14 -2.43 0.00", "O 2.75 -0.22 -1.58 0.00", "O 2.73 2.59 1.41 0.00", "O 3.18 2.65 -1.41 0.00", "O -2.67 0.10 -1.72 0.53"]}, "spin_on_all_atoms_by_element": {"HSE06": {"Hf": -0.02, "O": 1.01, "Sn": -0.01, "Sr": 0.01}, "DD-PBE0": {"Hf": -0.02, "O": 1.01, "Sn": -0.01, "Sr": 0.01}, "r²SCAN": {"Hf": -0.02, "O": 1.01, "Sn": -0.01, "Sr": 0.01}, "PBEsol": {"Hf": -0.01, "O": 1.0, "Sn": 0.0, "Sr": 0.01}}, "isotopes": {"¹¹⁹Sn": {"I": "1/2", "γ/2π_MHz/T": -15.966, "natural_abundance_percent": 8.59, "tests_on_radicals": {"with s-like spin": {"all_electron_a_in_HSE06_MHz": -4108, "VASP's_error_percent": {"HSE06": -2, "r²SCAN": -3, "PBEsol": 4}}, "with pure p spin": {"all_electron_a_in_HSE06_MHz": -1134, "VASP's_error_percent": {"HSE06": -9, "r²SCAN": -22, "PBEsol": 8}}, "VASP's_error_in_b_in_HSE06_percent": 0}}, "⁸⁷Sr": {"I": "9/2", "γ/2π_MHz/T": -1.851, "Q_barn": 0.305, "natural_abundance_percent": 7.0, "tests_on_radicals": {"with s-like spin": {"all_electron_a_in_HSE06_MHz": -405, "VASP's_error_percent": {"HSE06": -2, "r²SCAN": 24, "PBEsol": -1}}, "VASP's_error_in_b_in_HSE06_percent": 8}}, "¹⁷O": {"I": "5/2", "γ/2π_MHz/T": -5.774, "Q_barn": -0.0256, "natural_abundance_percent": 0.038, "tests_on_radicals": {"with s-like spin": {"all_electron_a_in_HSE06_MHz": -275, "VASP's_error_percent": {"HSE06": 3, "r²SCAN": 15, "PBEsol": 6}}, "with pure p spin": {"all_electron_a_in_HSE06_MHz": -58.8, "VASP's_error_percent": {"HSE06": 5, "r²SCAN": 69, "PBEsol": 19}}, "VASP's_error_in_b_in_HSE06_percent": 2}}, "¹⁷⁷Hf": {"I": "7/2", "γ/2π_MHz/T": 1.728, "Q_barn": 3.37, "natural_abundance_percent": 18.6, "tests_on_radicals": {"with pure d spin": "none", "with s-like spin": {"all_electron_a_in_HSE06_MHz": 511, "VASP's_error_percent": {"HSE06": 10, "r²SCAN": 10, "PBEsol": 12}}, "VASP's_error_in_b_in_HSE06_percent": -7}}}, "about_the_shells": "No symmetry was imposed on the runs. The approximate point group has those of the crystal's operations that keep the nearby atoms within 0.07 Å (0.2 Å in a flexible network, if its bonds match), and the main spins and their couplings within 15%, in HSE06 or on a mesh if one was run. Spins and tensors are averaged over it, since the supercell and its k-point often have less symmetry than the defect. Where they split like nuclei by more than that, the group found is too low. A shell is the nuclei of one element that lie about as far from the defect's middle and whose principal values match within about 5% of the largest, by symmetry or by chance. Its values are their mean, and its place, neighbours and axis are those of one of them. Only the defect's own atoms, those with the most spin and the most strongly coupled are given, and none that lies nearly as close to the defect's image in the next cell. The values are for one frozen structure, whose spin can be gathered on fewer atoms than ESR finds. A real centre that hops or tunnels between like distortions shows their average, and one on another of the host's sites may differ.", "approximate_point_group": "C1", "shells": [{"nucleus": "¹¹⁹Sn", "count": 1, "role": "the defect's own", "place_Å": "-1.37 -1.31 0.29", "from_the_nearest_atom_with_the_most_spin_Å": 2.78, "neighbours": "6 O at 1.99 to 2.14 Å", "spin_on_each_atom": {"HSE06": -0.006, "DD-PBE0": -0.006, "r²SCAN": -0.005, "PBEsol": -0.004}, "spin_in_its_sphere_in_HSE06": {"s": -0.003, "p": -0.005, "d": -0.001, "f": 0.001}, "isotropic_a_MHz": {"HSE06": 113, "DD-PBE0": 108, "r²SCAN": 108, "PBEsol": 101}, "axial_b_MHz": {"HSE06": 4.84, "DD-PBE0": 4.54, "r²SCAN": 4.42, "PBEsol": 3.05}, "principal_values_in_HSE06_MHz": [122, 109, 106], "axis_of_b_in_HSE06": "-0.08 -0.69 0.72"}, {"nucleus": "⁸⁷Sr", "count": 1, "role": "the defect's own", "place_Å": "1.37 1.31 -0.29", "from_the_nearest_atom_with_the_most_spin_Å": 4.45, "neighbours": "7 O at 2.27 to 2.52 Å", "spin_on_each_atom": {"HSE06": 0.012, "DD-PBE0": 0.012, "r²SCAN": 0.012, "PBEsol": 0.013}, "spin_in_its_sphere_in_HSE06": {"s": 0.005, "p": 0.006, "d": 0.006, "f": 0.001}, "isotropic_a_MHz": {"HSE06": -11.7, "DD-PBE0": -11.8, "r²SCAN": -16.2, "PBEsol": -11.0}, "axial_b_MHz": {"HSE06": -3.47, "DD-PBE0": -3.51, "r²SCAN": -3.72, "PBEsol": -3.9}, "principal_values_in_HSE06_MHz": [-18.7, -8.26, -8.24], "axis_of_b_in_HSE06": "0.85 0.50 0.14", "quadrupole_coupling_eQVzz/h_MHz": {"HSE06": 80.0, "DD-PBE0": 80.1, "r²SCAN": 81.2, "PBEsol": 77.8}, "η_in_HSE06": 0.96}, {"nucleus": "¹⁷O", "count": 1, "role": "the one with the most spin in HSE06", "place_Å": "-2.67 0.10 -1.72", "neighbours": "1 O at 2.12 Å and 3 Hf at 2.14 to 2.19 Å", "spin_on_each_atom": {"HSE06": 0.525, "DD-PBE0": 0.521, "r²SCAN": 0.506, "PBEsol": 0.47}, "spin_in_its_sphere_in_HSE06": {"s": 0.012, "p": 0.452}, "isotropic_a_MHz": {"HSE06": -72.7, "DD-PBE0": -69.3, "r²SCAN": -97.4, "PBEsol": -50.1}, "core's_part_of_a_in_HSE06_MHz": 73.7, "axial_b_MHz": {"HSE06": -86.0, "DD-PBE0": -85.3, "r²SCAN": -83.0, "PBEsol": -74.8}, "principal_values_in_HSE06_MHz": [-245, 13.7, 12.9], "axis_of_b_in_HSE06": "0.83 -0.13 0.55", "quadrupole_coupling_eQVzz/h_MHz": {"HSE06": -7.95, "DD-PBE0": -7.87, "r²SCAN": -7.46, "PBEsol": -6.61}, "η_in_HSE06": 0.18}, {"nucleus": "¹⁷O", "count": 1, "place_Å": "-0.80 0.29 -0.75", "from_the_nearest_atom_with_the_most_spin_Å": 2.12, "neighbours": "1 Sn at 1.99 Å, 1 Hf at 2.08 Å, 1 O at 2.12 Å and 1 Sr at 2.44 Å", "spin_on_each_atom": {"HSE06": 0.45, "DD-PBE0": 0.448, "r²SCAN": 0.436, "PBEsol": 0.416}, "spin_in_its_sphere_in_HSE06": {"s": 0.01, "p": 0.388}, "isotropic_a_MHz": {"HSE06": -56.6, "DD-PBE0": -53.7, "r²SCAN": -76.6, "PBEsol": -38.9}, "core's_part_of_a_in_HSE06_MHz": 63.7, "axial_b_MHz": {"HSE06": -73.9, "DD-PBE0": -73.5, "r²SCAN": -71.5, "PBEsol": -65.5}, "principal_values_in_HSE06_MHz": [-204, 17.9, 16.7], "axis_of_b_in_HSE06": "0.91 0.12 0.39", "quadrupole_coupling_eQVzz/h_MHz": {"HSE06": 6.76, "DD-PBE0": 6.71, "r²SCAN": 6.33, "PBEsol": 6.1}, "η_in_HSE06": 0.75}, {"nucleus": "¹⁷⁷Hf", "count": 1, "place_Å": "-0.95 1.08 -2.67", "from_the_nearest_atom_with_the_most_spin_Å": 2.19, "neighbours": "7 O at 1.98 to 2.33 Å", "spin_on_each_atom": {"HSE06": -0.015, "DD-PBE0": -0.014, "r²SCAN": -0.013, "PBEsol": -0.01}, "spin_in_its_sphere_in_HSE06": {"s": -0.001, "p": -0.001, "d": -0.014}, "isotropic_a_MHz": {"HSE06": -23.3, "DD-PBE0": -22.0, "r²SCAN": -20.3, "PBEsol": -15.7}, "axial_b_MHz": {"HSE06": -0.82, "DD-PBE0": -0.81, "r²SCAN": -0.81, "PBEsol": -0.7}, "principal_values_in_HSE06_MHz": [-24.9, -23.1, -21.8]}, {"nucleus": "¹⁷O", "count": 1, "place_Å": "-4.86 -0.44 -3.22", "from_the_nearest_atom_with_the_most_spin_Å": 2.71, "neighbours": "3 Hf at 2.05 to 2.12 Å", "spin_on_each_atom": {"HSE06": 0.02, "DD-PBE0": 0.021, "r²SCAN": 0.026, "PBEsol": 0.033}, "spin_in_its_sphere_in_HSE06": {"s": 0.001, "p": 0.018}, "isotropic_a_MHz": {"HSE06": -4.78, "DD-PBE0": -4.63, "r²SCAN": -6.18, "PBEsol": -3.49}, "core's_part_of_a_in_HSE06_MHz": 2.91, "axial_b_MHz": {"HSE06": -3.71, "DD-PBE0": -3.81, "r²SCAN": -4.65, "PBEsol": -5.32}, "principal_values_in_HSE06_MHz": [-12.2, -1.13, -1.01], "axis_of_b_in_HSE06": "0.75 0.43 0.50", "quadrupole_coupling_eQVzz/h_MHz": {"HSE06": -0.71, "DD-PBE0": -0.68, "r²SCAN": -0.53, "PBEsol": -0.47}, "η_in_HSE06": 0.88}, {"nucleus": "¹⁷⁷Hf", "count": 1, "place_Å": "-3.55 1.50 -0.33", "from_the_nearest_atom_with_the_most_spin_Å": 2.17, "neighbours": "7 O at 2.04 to 2.21 Å", "spin_on_each_atom": {"HSE06": -0.006, "DD-PBE0": -0.006, "r²SCAN": -0.006, "PBEsol": -0.005}, "spin_in_its_sphere_in_HSE06": {"p": -0.001, "d": -0.005}, "isotropic_a_MHz": {"HSE06": -9.62, "DD-PBE0": -9.37, "r²SCAN": -9.89, "PBEsol": -8.6}, "axial_b_MHz": {"HSE06": -0.5, "DD-PBE0": -0.48, "r²SCAN": -0.52, "PBEsol": -0.4}, "principal_values_in_HSE06_MHz": [-10.6, -9.33, -8.92], "axis_of_b_in_HSE06": "-0.43 0.73 0.53"}, {"nucleus": "¹⁷⁷Hf", "count": 1, "place_Å": "-3.17 -1.57 -2.98", "from_the_nearest_atom_with_the_most_spin_Å": 2.14, "neighbours": "7 O at 2.03 to 2.29 Å", "spin_on_each_atom": {"HSE06": 0.0, "DD-PBE0": 0.0, "r²SCAN": 0.0, "PBEsol": 0.002}, "spin_in_its_sphere_in_HSE06": {"d": -0.001}, "isotropic_a_MHz": {"HSE06": -5.79, "DD-PBE0": -5.69, "r²SCAN": -7.97, "PBEsol": -7.21}, "axial_b_MHz": {"HSE06": 1.38, "DD-PBE0": 1.39, "r²SCAN": 1.34, "PBEsol": 1.45}, "principal_values_in_HSE06_MHz": [-7.37, -6.97, -3.03], "axis_of_b_in_HSE06": "-0.07 0.79 0.61"}], "agreement_between_methods": {"about": "Each is against HSE06. The overlap is 1 − Σ|s − s′|/Σ(|s| + |s′|) over all atoms, and is 1 where their spins are the same. The counts and the mean are over the shells above that have a principal value of 5 MHz or more in HSE06, and the mean is of the changes' sizes, in the principal value whose axis lies nearest to that of HSE06's largest. DD-PBE0 has nearly HSE06's share of exact exchange in this host, so their agreement is little test.", "DD-PBE0": {"overlap_of_the_atoms'_spins": 0.99, "shells_with_the_same_sign_of_a": "8 of 8", "same_strongest_shell": true, "mean_change_in_the_largest_principal_value_percent": 2}, "r²SCAN": {"overlap_of_the_atoms'_spins": 0.97, "shells_with_the_same_sign_of_a": "8 of 8", "same_strongest_shell": true, "mean_change_in_the_largest_principal_value_percent": 15}, "PBEsol": {"overlap_of_the_atoms'_spins": 0.92, "shells_with_the_same_sign_of_a": "8 of 8", "same_strongest_shell": true, "mean_change_in_the_largest_principal_value_percent": 16}}, "host_crystal": {"space_group": "P2_1/c", "primitive_cell_Å": ["5.1136 0.0000 -0.0068", "0.0000 5.1816 0.0000", "-0.8647 0.0000 5.2237"], "supercell_matrix": [[-1, 2, -1], [1, 2, 1], [2, -1, -1]], "nearest_image_Å": 12.4}, "run_times": ["a rough start in PBEsol or PBEsol+U, an HSE06 relaxation, and the couplings in HSE06 and then in the three other methods, in VASP (144 atoms): 9,297 s on 16 vCPUs (AMD EPYC)."]}